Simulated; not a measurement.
{"formula": "LaMnFeP2", "space_group": "I-4m2", "property": "relaxed structure and formation energy", "method": {"name": "r²SCAN", "program": "dft", "known_error": "On magnetic metals in our tests, it missed measured formation enthalpies by 0.08 eV per atom and volumes by 2% on average. Its competing phases and elements may have used any of our builds. Put on one zero, their energies agreed within 0.13 meV per atom in nine of ten, but about one magnetic run in fifty ended in another state."}, "notes": ["A learned potential took the relaxation's first steps, and DFT finished it. No distortion of lower symmetry was looked for, except any that an order of spins or orbitals brings, so the crystal may be unstable against one.", "The hull is built from a list of measured and predicted phases of these elements, in the same method. Most of those were relaxed by a learned potential and then loosely by DFT, which in a few left the potential's cell as it was.", "In our tests the cohesive energies of 22 transition metals missed by 0.4 eV per atom on average, and a compound carries its elements' errors in proportion.", "The states at the Fermi level are averaged over about 0.1 eV.", "Our list of phases has no other structure of this formula, so none was compared.", "r²SCAN puts the magnetic metals Cr, Fe and Co too low in energy beside many of their compounds, so one that has been made can seem unstable, most of all where that element is among its competing phases. In our tests, the formation energies of CoSb, Co₂P, Zr₂Co, HfCo₂, FeGe, FeSi and Cr₃Si lay about 0.1 to 0.2 eV per atom above measured ones, but those of Pt's alloys with Cr or Fe (CrPt₃, FePt, FePt₃ and Fe₃Pt) lay about as far below.", "r²SCAN can give a metal moments that are too large, or that the real one lacks, and can choose the wrong order."], "caution": "Some of these results are doubtful; see the notes after them.", "structure": {"cell": {"a": 3.862, "c": 11.701}, "sites": [["La", "2a", 0, 0, 0], ["Mn", "2c", 0, 0.5, 0.25], ["Fe", "2d", 0, 0.5, 0.75], ["P", "4e", 0, 0, 0.3616]], "relaxed_in": "r²SCAN", "before_relaxation": {"source": "a calculated one from the Open Quantum Materials Database", "space_group": "I-4m2", "cell": {"a": 3.902, "c": 10.325}, "sites": [["La", "2a", 0, 0, 0], ["Mn", "2c", 0, 0.5, 0.25], ["Fe", "2d", 0, 0.5, 0.75], ["P", "4e", 0, 0, 0.351]]}}, "values": {"formation_energy_eV_per_atom": -0.963, "energy_above_hull_meV_per_atom": 88, "cohesive_energy_eV_per_atom": 4.68, "band_gap_eV": 0.0, "states_at_fermi_level_per_eV_per_atom": 0.38, "unenhanced_sommerfeld_coefficient_mJ_per_K2_per_mol_of_atoms": 0.91, "density_g_per_cm3": 5.93, "volume_Å3_per_atom": 17.45, "magnetic_order": "antiferromagnetic", "kind_of_order_is_decided_in_this_method": true, "net_moment_μB_per_formula_unit": 0.0, "dimensions_of_bonding": 3, "is_polar": false, "nearest_neighbours_Å": {"Fe–P": 2.33, "Mn–P": 2.33, "La–P": 3.17}, "neighbours": {"La": "8 P at 3.17 Å, 4 Mn at 3.51 Å, 4 Fe at 3.51 Å and 4 La at 3.86 Å [LaP₈ cube]", "Mn": "4 P at 2.33 Å, 4 Fe at 2.73 Å and 4 La at 3.51 Å [MnP₄ tetrahedron]", "Fe": "4 P at 2.33 Å, 4 Mn at 2.73 Å and 4 La at 3.51 Å [FeP₄ tetrahedron]", "P": "2 Mn at 2.33 Å, 2 Fe at 2.33 Å and 4 La at 3.17 Å"}, "shortest_distances_of_other_pairs_Å": {"Mn–Mn": 3.86, "Fe–Fe": 3.86}, "lowest_mixture_of_other_formulas": [{"formula": "MnFeP", "space_group": "P-62m", "share_of_atoms": 0.6, "formation_energy_eV_per_atom": -0.536, "structure_is_by_analogy": true}, {"formula": "LaP", "space_group": "Fm-3m", "share_of_atoms": 0.4, "formation_energy_eV_per_atom": -1.823, "structure_is_from": "the Materials Project"}], "energy_above_that_mixture_meV_per_atom": 88}, "notes_on_the_results": {"notes": ["Through its 8 P, La shares faces with 4 La, edges with 4 La, 4 Mn and 4 Fe, and corners with 8 Mn and 8 Fe. Through its 4 P, Mn shares edges with 4 La and 4 Fe, and corners with 8 La and 4 Mn (Mn–P–Mn 112°). Through its 4 P, Fe shares edges with 4 La and 4 Mn, and corners with 8 La and 4 Fe (Fe–P–Fe 112°).", "The formation energy is relative to double hcp La, antiferromagnetic δ-Mn (lower in r²SCAN than its usual form), ferromagnetic bcc Fe and black P (measured enthalpies usually start from red P or else from white P, which lies higher).", "In its magnetic order, a distortion strains the crystal by up to 0.8%, which is averaged out in the structure that is given."]}, "run_times": {"relaxation_and_ground_state": ["The learned potential PET-OMat, first guess at the structure, which DFT may not use (5 atoms): 13 s on 4 vCPUs (AMD EPYC).", "r²SCAN single point (5 atoms, 147 k-points, spin-polarised): 64 s on 4 vCPUs (AMD EPYC).", "r²SCAN relaxation, 2 runs (5 atoms, spin-polarised): 16 s (400 k-points, 4 steps) and 33 s (512 k-points, 8 steps) on 4 vCPUs (AMD EPYC).", "r²SCAN relaxation, 3 runs (10 atoms, spin-polarised): from 20 s (256 k-points, 4 steps) to 25 s (225 k-points, 6 steps) on 16 vCPUs (AMD EPYC), summing to 69 s.", "r²SCAN single point, 18 runs (spin-polarised): from 12 s (5 atoms, 512 k-points, light settings) to 25 s (5 atoms, 972 k-points) on 4 vCPUs (AMD EPYC), summing to 5.0 min.", "r²SCAN single point, 6 runs (spin-polarised): from 10 s (10 atoms, 288 k-points, light settings) to 54 s (10 atoms, 800 k-points) on 16 vCPUs (AMD EPYC), summing to 2.3 min.", "r²SCAN single point with band energies (10 atoms, 800 k-points, bands at 211 k-points, spin-polarised): 42 s on 16 vCPUs (AMD EPYC).", "Together these used 94 vCPU-minutes."]}}